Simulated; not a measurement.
{"formula": "CaYAl6", "space_group": "Pmm2", "property": "plasma frequency and Fermi velocity", "method": {"name": "r²SCAN", "program": "The DFT code and BoltzTraP2 26.3.1", "known_error": "In our tests on 28 metals, its plasma frequencies missed the measured ones by 13% in the median and were mostly too high, most of all in the magnets Fe and FeSn, at 1.7 and 2.6 times the measured."}, "notes": ["BoltzTraP2 interpolated the bands from 1450 irreducible k-points. The sums over the Fermi surface are at 300 K, without spin–orbit coupling. The plasma frequency is Drude's, unscreened. All electrons are taken to have one mean free path λ, which isn't calculated. Correlations that make electrons heavier are left out."], "structure": {"cell": {"a": 4.51, "b": 5.966, "c": 6.022}, "sites": [["Ca", "1a", 0, 0, 0], ["Y", "1d", 0.5, 0.5, 0.2222], ["Al", "1b", 0, 0.5, 0.8558], ["Al", "1c", 0.5, 0, 0.3763], ["Al", "2g", 0, 0.245, 0.4756], ["Al", "2h", 0.5, 0.2643, 0.7433]], "relaxed_in": "r²SCAN", "starting_structure": "a calculated one from the Alexandria database"}, "values": {"plasma_frequency_eV": 4.24, "rms_fermi_velocity_1e5_m_per_s": 5.83, "resistivity_times_mean_free_path_1e-16_ohm_m2": 17.2, "lowest_plasma_frequency_eV": 3.67, "highest_plasma_frequency_eV": 4.49, "resistivity_times_mean_free_path_along_best_axis_1e-16_ohm_m2": 15.1, "resistivity_times_mean_free_path_along_worst_axis_1e-16_ohm_m2": 22.1}, "ground_state": {"method": "r²SCAN", "program": "dft", "energy_above_hull_meV_per_atom": 62, "magnetic_order": "none"}, "notes_on_the_results": {"notes": ["The plasma frequency is 4.49 eV along b, 4.49 along a and 3.67 along c, with a root mean square of 4.24. On their own k-mesh, these sums have 0.41 states per eV and atom at the Fermi level.", "The resistivity times λ is 15.1 × 10⁻¹⁶ Ω m² along a, 16.0 along b and 22.1 along c, with a harmonic mean of 17.2."]}, "run_times": {"this_property": ["r²SCAN single point with band energies (8 atoms, 280 k-points, bands at 96 k-points): 26 s on 4 vCPUs (AMD EPYC).", "r²SCAN single point with band energies, 6 runs (8 atoms, 280 k-points): from 7 s (bands at 225 k-points) to 18 s (bands at 1,450 k-points) on 16 vCPUs (AMD EPYC), summing to 62 s.", "BoltzTraP2, band interpolation and Boltzmann transport, 4 runs (8 atoms, 6 bands): from 5 s (96 irreducible k-points) to 13 s (1,450 irreducible k-points) on 4 vCPUs (AMD EPYC), summing to 29 s.", "Together these used 20 vCPU-minutes."]}}